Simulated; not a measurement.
{"formula": "Th3Ga2", "space_group": "P4/mbm", "property": "relaxed structure and formation energy", "method": {"name": "r²SCAN", "program": "our DFT code", "known_error": "On alloys and other crystals with few anions or none in our tests, it missed measured formation enthalpies by 0.05 eV per atom and volumes by 1.5% on average. Its competing phases and elements may have used one too. Put on one zero, their energies agreed within 0.13 meV per atom in nine of ten, but about one magnetic run in fifty ended in another state."}, "notes": ["A learned potential took the relaxation's first steps, and DFT finished it. No distortion of lower symmetry was looked for, except any that an order of spins or orbitals brings, so the crystal may be unstable against one.", "The values with spin–orbit coupling rest on a further run, with no atom moved and the spins started along c. All the others leave it out. In our tests on ThN and ThTe, the coupling raised the formation energy by 0.01 eV per atom in our DFT code, but by 0.06 and 0.03 in VASP.", "The hull is built from a list of measured and predicted phases of these elements, in the same method. Most of those were relaxed by a learned potential and then loosely by DFT, which in a few left the potential's cell as it was.", "In our tests the cohesive energies of Th to Cm missed by up to 1 eV per atom.", "The states at the Fermi level are averaged over about 0.1 eV.", "A label such as Th1 counts that element's sites, in the structure's order.", "The formation energy is relative to fcc Th and α-Ga.", "Thorium has no stable isotope, so this crystal is radioactive."], "caution": "Some of these results are doubtful; see the notes after them.", "structure": {"cell": {"a": 7.97, "c": 4.284}, "sites": [["Th", "2a", 0, 0, 0], ["Th", "4h", 0.1773, 0.6773, 0.5], ["Ga", "4g", 0.3836, 0.8836, 0]], "relaxed_in": "r²SCAN", "before_relaxation": {"source": "a measured one from the Crystallography Open Database", "space_group": "P4/mbm", "cell": {"a": 8, "c": 4.224}, "sites": [["Th", "2a", 0, 0, 0], ["Th", "4h", 0.1768, 0.6768, 0.5], ["Ga", "4g", 0.3827, 0.8827, 0]]}}, "values": {"formation_energy_eV_per_atom": -0.458, "energy_above_hull_meV_per_atom": 29, "cohesive_energy_eV_per_atom": 5.16, "band_gap_eV": 0.0, "states_at_fermi_level_per_eV_per_atom": 1.01, "unenhanced_sommerfeld_coefficient_mJ_per_K2_per_mol_of_atoms": 2.37, "density_g_per_cm3": 10.2, "volume_Å3_per_atom": 27.22, "magnetic_order": "ferromagnetic", "kind_of_order_is_decided_in_this_method": false, "net_moment_μB_per_formula_unit": 1.25, "formation_energy_with_spin_orbit_eV_per_atom": -0.471, "band_gap_with_spin_orbit_eV": 0.0, "states_at_fermi_level_with_spin_orbit_per_eV_per_atom": 1.12, "dimensions_of_bonding": 3, "is_polar": false, "nearest_neighbours_Å": {"Ga–Ga": 2.62, "Th–Ga": 3.16}, "neighbours": {"Th1": "4 Ga at 3.20 Å and 8 Th at 3.63 Å [distorted cuboctahedron]", "Th2": "6 Ga (2 at 3.16 and 4 at 3.21 Å) and 5 Th (4 at 3.63 and 1 at 4.00 Å)", "Ga": "1 Ga at 2.62 Å and 8 Th (2 at 3.16, 2 at 3.20 and 4 at 3.21 Å)"}, "lowest_mixture_of_other_formulas": [{"formula": "Th2Ga", "space_group": "I4/mcm", "share_of_atoms": 0.6, "formation_energy_eV_per_atom": -0.41, "structure_is_from": "the Materials Project"}, {"formula": "ThGa", "space_group": "Pnma", "share_of_atoms": 0.4, "formation_energy_eV_per_atom": -0.602, "structure_is_from": "the Materials Project"}], "energy_above_that_mixture_meV_per_atom": 29}, "measured": ["Measured at an unlisted temperature: a = 8.000 Å and c = 4.224 Å (Palenzona et al., Journal of the Less-Common Metals 104, 15, 1984; COD 1522654). The relaxed volume is 0.7% larger. In the measured cell, the relaxed fractional coordinates put every atom within 0.01 Å of its measured place.", "Measured: volume 27.03 Å³/atom (diffraction)."], "notes_on_the_results": {"notes": ["Learned potentials relaxed some other structures of this formula and put them higher, and DFT didn't calculate them, so one may still be lower. The nearest is in space group P4_2/mnm, and is estimated to lie about 10 meV per atom higher.", "The relaxed crystal is itself among the listed phases, one from the Materials Project, and the Materials Project or the COD lists a sample in its space group.", "The magnetic order is undecided, since the lowest states are too close to rank with confidence. DFT often gives a metal weak moments that the real one lacks, so this one's may not be real."]}, "run_times": {"relaxation_and_ground_state": ["Our DFT code, r²SCAN single point, 8 runs (10 atoms): from 13 s (160 k-points, light settings) to 92 s (300 k-points, spin-polarised, light settings) on 4 vCPUs (AMD EPYC), summing to 6.0 min.", "Our DFT code, r²SCAN single point, 5 runs (spin-polarised): from 32 s (10 atoms, 350 k-points) to 2.0 min (20 atoms, 80 k-points, light settings) on 16 vCPUs (AMD EPYC), summing to 6.7 min.", "Our DFT code, r²SCAN relaxation, 5 runs: from 9 s (10 atoms, 160 k-points, 4 steps) to 5.5 min (40 atoms, 75 k-points, spin-polarised, 8 steps) on 16 vCPUs (AMD EPYC), summing to 12 min.", "Our DFT code, r²SCAN single point (20 atoms, 96 k-points, spin-polarised, light settings): 49 s on 16 vCPUs (AMD EPYC).", "Our DFT code, r²SCAN single point with band energies (10 atoms, 350 k-points, bands at 90 k-points, spin-polarised): 46 s on 16 vCPUs (AMD EPYC).", "Our DFT code, r²SCAN single point with density of states (10 atoms, 64 k-points, 512-point k-mesh for the density of states, spin-polarised): 17 s on 16 vCPUs (AMD EPYC).", "Our DFT code, r²SCAN+SOC single point with density of states (10 atoms, 64 k-points, 512-point k-mesh for the density of states): 2.4 min on 16 vCPUs (AMD EPYC).", "Together these used 6.5 vCPU-hours."]}}